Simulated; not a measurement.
{"formula": "ScF3", "space_group": "Pm-3m", "property": "the electronic and static permittivities, Born charges and optical vibrations at Γ", "method": {"name": "the dielectric response, starting from the crystal as relaxed in HSEsol", "program": "our DFT code", "run_in": "HSEsol", "as_run": ["Our DFT code calculated the response to a field and the vibrations at Γ by perturbation theory in HSEsol, for the relaxed crystal."], "by_quantity": ["birefringence: HSEsol, of the electrons alone, at long wavelengths; in size", "refractive index: HSEsol, of the electrons alone, at long wavelengths"], "in_general": "Perturbation theory gives the electronic permittivity and, except in most magnets, the Born charges. Where it can't take the ground state's functional, another stands in. Harmonic vibrations give the ions' part. Against measurements, r²SCAN's electronic permittivity was typically 5% off (HSE06's 2%), at worst 31% high or 66% low, and the top frequency 3%. Across 120 crystals, r²SCAN's static permittivity was typically 4% off below 20, and 21% above. Our DFT code gives the electrons' response and force constants. A repeat uses VASP. Our own scripts take slopes where runs give only forces or Berry phases, impose symmetry and sum rules, find the modes, and apply Gonze and Lee's formulas."}, "notes": ["Our DFT code calculated the response to a field and the vibrations at Γ by perturbation theory in HSEsol, for the relaxed crystal."], "values": {"electronic_permittivity": 2.03, "static_permittivity": 6.8, "refractive_index": 1.425, "birefringence": 0, "lowest_optical_vibration_at_Γ_in_cm⁻¹": 136, "highest_vibration_at_Γ_without_the_longitudinal_shift_in_cm⁻¹": 479, "highest_vibration_at_Γ_with_the_longitudinal_shift_in_cm⁻¹": 681}, "structure": {"cell": {"a": 4.003}, "sites": [["Sc", "1a", 0, 0, 0], ["F", "3d", 0.5, 0, 0]], "relaxed_in": "HSEsol", "starting_structure": "a measured one from the Crystallography Open Database"}, "notes_on_the_results": {"notes": ["Electronic permittivity ε∞, with the ions held: 2.03. Well below the gap and above the vibrations, the mean gives a refractive index of 1.425.", "Born charges in e, as means over directions: Sc +3.81, F −1.27 (principal values −2.49, −0.66 and −0.66).", "Static permittivity, with the ions free and the cell held: 6.81. Of the 4.78 that the ions add to the mean, 3.01 comes from the vibration at 205 cm⁻¹ (kinetic energy 64% F and 36% Sc) and 1.77 from that at 479 cm⁻¹ (80% F and 20% Sc). The polar vibrations' mean frequency, weighted by what each adds and taken over inverse squares, is 245 cm⁻¹.", "Optical vibrations at Γ, without the longitudinal shift, in cm⁻¹: 136 (×3), 205* (×3), 479* (×3). Those marked * are infrared-active. The lowest one's kinetic energy is 100% F, and the highest one's 80% F and 20% Sc. With the field that a long polar wave brings, the highest frequency in any direction is 681 cm⁻¹, and that vibration's kinetic energy is 64% F and 36% Sc."]}, "run_times": {"this_calculation": ["Our DFT code, HSEsol DFPT Γ-point phonons with their ground state (4 atoms, 128 k-points): 92 s on 16 vCPUs (Intel Xeon).", "Our DFT code, HSEsol single point (4 atoms, 54 k-points): 13 s on 16 vCPUs (AMD EPYC).", "Our DFT code, HSEsol DFPT permittivity and Born charges with their ground state (4 atoms, 54 k-points): 8 s on 16 vCPUs (AMD EPYC).", "Together these used 30 vCPU-minutes."]}}